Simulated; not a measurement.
{"material": "amorphous SiO₂/largely crystalline HfO₂ with an oxide layer of 50% Tb and 50% Ti", "family": "dipole layers between amorphous silica and largely crystalline hafnia", "design": {"dopant": "Tb", "codopant": "Ti", "share": 50}, "added_cations_1e14_per_cm2": {"Tb": 3.63, "Ti": 3.63}, "method": "Learned potentials made this structure. NEP89 quenched the two films, and PET-MAD relaxed them, and then, with every mass set to 25 u, melted the middle of the stack at 5000 K, held it at 3200 K for 4.5 ps, cooled it to 1400 K in 9 ps and then to 100 K, and relaxed it. r²SCAN in our DFT code at 500 eV (PAW, Γ point, dipole correction) then relaxed it for up to 12 steps, towards 0.12 eV/Å. Atoms tagged 0 stayed where the potentials put them, and those tagged 2 moved as one body. The undoped stacks' and crystalline oxides' values were calculated beforehand in our DFT code, with the same PAW files. A threshold shift is the vacuum step of a blank, which is the same stack with a layer of HfO₂, less this stack's. The learned potential is poor for open 4f shells, so it melted Y in place of Tb, and only the DFT relaxation tells the two apart. There Tb is trivalent, with its 4f electrons held in the core, so their levels are left out of the gap.", "check_against_measurements": "This method missed its check: for six elements, differences between mean shifts were 0.32 V off, where 0.25 was allowed and predicting no change gives 0.44. That supports a large change's direction, and not its size. The other quantities are unchecked. No measured shift was compared for Tb. Measured with Ti alone, in other stacks: about +0.25 V for 1 nm of its oxide (Maeng et al., Applied Physics Letters 96, 082905, 2010).", "limits": "There is no silicon channel, gate metal or fixed charge, and the layer was put at the interface by hand. The potentials have no explicit long-range electrostatics. PET-MAD's energies favour large dipoles more than r²SCAN's do, so it probably exaggerates differences between layers. The slab's free faces can set its gap. The melt's height is fixed by an assumed volume for each oxide, which the added thickness mostly repeats.", "note": "This is one small glass. Its step scatters from glass to glass by 0.6 to 1.2 V, depending on the layer, so only the mean of many is a prediction. A state's shares are as our DFT code divides it among the atoms, and another division would give other shares.", "caution": "Some of these results are doubtful; see the notes after them.", "zero_of_the_shifts": "The blank only adds HfO₂ to HfO₂, which should shift nothing, yet its vacuum step lies 0.26 ± 0.05 V from that of the stack with no layer, for an unknown cause. So the zero of these shifts is unsure by about that much, and those from the blank were mostly more negative than the measured ones. This layer's mean shift is negative from the blank and positive from the stack with no layer, so the calculation doesn't show which way it moves a threshold.", "threshold_shift_of_all_cells_V": {"mean": -0.234, "standard_error": 0.068, "cells": 128, "mean_from_the_stack_with_no_layer": 0.031}, "r2SCAN": {"vacuum_step_hafnia_less_silica_eV": -1.29, "slab_gap_eV": 3.347, "highest_filled_state_shares": {"O": 0.94, "Si": 0.0, "Hf": 0.06, "Ti": 0.0, "Tb": 0.0}, "lowest_empty_state_shares": {"O": 0.19, "Si": 0.0, "Hf": 0.02, "Ti": 0.77, "Tb": 0.01}, "threshold_shift_V": -0.4, "largest_force_left_eV_per_angstrom": 0.103, "dopants": {"Tb": {"effective_coordination_number": 5.37, "oxygen_bond_angstrom": 2.267, "share_of_its_oxygens_on_Si": 0.21, "share_of_its_oxygens_on_Hf": 0.63}, "Ti": {"effective_coordination_number": 4.11, "oxygen_bond_angstrom": 1.855, "share_of_its_oxygens_on_Si": 0.21, "share_of_its_oxygens_on_Hf": 0.5}}, "Si_O_Si_bridges": 45, "oxygens_on_one_Si": 6, "O_O_bonds": 0}, "structure_from_the_learned_potentials": {"cell_angstrom": [10.5, 10.5, 29.0], "elements": "O O O O O O O O O Si O O Si Si O Si Si Si O O O O O O O Si O O O O O Si O O O O O O O O O O Si Si Si O Si O O O Si O O O Si Si O O Si Si Si O Si O Si Si O O Si O Si Si O Hf O O O O O O O Hf Hf O O O Hf Hf O Hf O O O Hf Hf O Hf O O O Hf O O O O O O Hf O O O O Hf O O Hf O Hf Hf O O O O Hf O Hf O O O O O Hf O Hf Hf O Hf Hf O Hf O Hf O O O Ti O O Tb O O Ti O O Ti O Ti O Tb Tb O O O O Tb O", "tags": "1001000100101011101011011101100011011110001100100000001011101111101100002221211212211121211222111111121212112122211111221221121112222212212221221111111111111111111111", "positions_angstrom": [[4.084, 2.336, 9.532], [7.977, 2.748, 6.824], [0.426, 9.484, 7.406], [1.175, 1.697, 13.039], [2.584, 2.646, 5.696], [4.185, 0.449, 6.158], [9.515, 9.741, 5.22], [1.549, 5.671, 9.781], [2.039, 4.202, 7.723], [7.746, 1.691, 8.02], [4.298, 0.518, 14.242], [6.371, 1.012, 7.563], [2.77, 1.38, 9.351], [0.568, 9.525, 5.78], [6.709, 3.665, 13.718], [5.349, 5.234, 9.69], [1.528, 5.64, 11.393], [9.56, 9.828, 8.194], [5.979, 10.052, 10.291], [1.297, 8.131, 5.282], [8.571, 6.096, 10.102], [3.367, 10.473, 9.806], [8.597, 4.931, 5.582], [8.735, 8.123, 11.797], [7.44, 1.87, 9.617], [1.906, 2.557, 11.907], [0.085, 3.268, 6.194], [7.71, 5.658, 15.258], [5.536, 6.496, 10.732], [8.351, 9.051, 7.439], [9.152, 0.88, 8.024], [5.559, 10.349, 6.816], [3.536, 2.504, 12.164], [0.117, 6.302, 11.834], [2.138, 6.81, 7.458], [0.118, 9.95, 12.169], [9.684, 9.452, 9.749], [5.874, 1.72, 11.637], [1.485, 4.112, 11.941], [9.245, 4.48, 8.166], [2.243, 1.184, 7.849], [7.773, 6.522, 7.534], [9.006, 6.532, 11.613], [4.248, 7.301, 11.391], [9.147, 3.828, 6.658], [1.614, 5.299, 5.4], [4.689, 2.644, 11.017], [8.038, 7.598, 5.197], [1.598, 0.23, 5.447], [6.657, 4.666, 8.793], [1.607, 3.85, 6.204], [4.051, 5.562, 8.716], [10.165, 6.702, 6.562], [6.602, 9.758, 5.676], [6.895, 0.812, 10.749], [1.216, 6.734, 6.123], [9.988, 0.348, 14.608], [4.513, 8.363, 12.597], [4.63, 9.503, 9.549], [2.69, 1.112, 6.279], [7.076, 5.212, 13.848], [2.947, 6.368, 11.822], [9.307, 9.559, 11.328], [3.911, 8.166, 10.068], [0.65, 0.197, 13.52], [8.066, 5.465, 8.714], [5.138, 4.148, 10.862], [8.158, 0.207, 11.553], [8.619, 6.443, 6.161], [5.19, 9.317, 8.047], [2.451, 5.576, 8.471], [8.099, 9.102, 5.827], [5.577, 3.914, 21.986], [4.108, 7.414, 23.373], [2.812, 2.167, 23.748], [1.721, 5.582, 20.16], [5.254, 9.164, 23.799], [6.959, 5.736, 20.087], [6.739, 3.926, 18.185], [8.107, 3.915, 21.796], [1.332, 2.306, 16.286], [6.694, 5.664, 22.277], [1.443, 2.167, 22.273], [6.558, 1.877, 16.082], [9.464, 5.705, 19.794], [7.237, 7.315, 17.911], [1.444, 9.166, 22.271], [0.57, 5.635, 18.462], [0.005, 2.164, 23.8], [3.305, 0.395, 19.738], [9.943, 7.369, 17.829], [2.813, 9.169, 23.746], [2.811, 5.67, 23.747], [4.107, 0.414, 23.376], [8.303, 3.894, 19.615], [1.72, 2.213, 20.176], [3.149, 3.881, 19.825], [4.501, 0.235, 17.868], [1.971, 3.856, 18.226], [4.296, 2.266, 19.497], [5.788, 9.159, 17.344], [2.857, 7.416, 21.789], [4.253, 9.246, 20.11], [5.252, 5.663, 23.799], [3.988, 2.605, 16.652], [8.062, 5.667, 23.752], [6.966, 2.103, 20.012], [5.804, 2.024, 17.978], [0.327, 3.916, 21.987], [7.093, 9.129, 20.16], [0.328, 7.416, 21.986], [0.006, 9.166, 23.799], [9.358, 7.415, 23.379], [1.758, 9.156, 20.121], [9.478, 2.125, 19.872], [5.824, 5.832, 18.249], [9.858, 3.891, 18.123], [0.648, 9.151, 18.413], [4.106, 3.913, 23.377], [8.108, 0.416, 21.794], [7.385, 9.21, 15.995], [8.064, 2.168, 23.753], [8.109, 7.414, 21.794], [0.469, 2.169, 18.481], [1.898, 7.377, 18.26], [6.695, 2.166, 22.279], [4.768, 7.645, 18.227], [7.053, 0.337, 18.067], [1.412, 9.162, 16.521], [2.857, 0.416, 21.79], [5.579, 0.416, 21.986], [9.36, 0.414, 23.377], [0.329, 0.416, 21.982], [1.442, 5.667, 22.273], [3.317, 7.532, 19.701], [5.254, 2.165, 23.803], [6.695, 9.165, 22.276], [8.296, 0.355, 19.68], [5.581, 7.415, 21.985], [9.357, 3.915, 23.38], [8.063, 9.168, 23.751], [8.351, 7.469, 19.664], [2.855, 3.916, 21.792], [0.004, 5.666, 23.801], [1.659, 1.922, 10.408], [2.428, 3.713, 16.318], [9.551, 9.16, 19.708], [1.846, 0.48, 18.308], [2.798, 0.44, 16.278], [4.266, 5.534, 19.54], [2.958, 7.275, 14.74], [3.829, 9.284, 14.05], [8.088, 5.735, 12.661], [2.012, 9.913, 14.058], [4.176, 5.861, 14.878], [1.452, 5.477, 16.442], [1.463, 7.367, 15.873], [4.814, 5.518, 16.509], [5.114, 2.542, 14.53], [8.602, 7.374, 15.984], [5.588, 6.002, 13.778], [9.772, 0.509, 17.871], [4.516, 9.062, 15.786], [3.352, 4.204, 14.673], [8.399, 0.616, 16.046], [0.018, 7.395, 14.957]]}, "structure_after_r2SCAN": {"cell_angstrom": [10.5, 10.5, 29.0], "elements": "O O O O O O O O O Si O O Si Si O Si Si Si O O O O O O O Si O O O O O Si O O O O O O O O O O Si Si Si O Si O O O Si O O O Si Si O O Si Si Si O Si O Si Si O O Si O Si Si O Hf O O O O O O O Hf Hf O O O Hf Hf O Hf O O O Hf Hf O Hf O O O Hf O O O O O O Hf O O O O Hf O O Hf O Hf Hf O O O O Hf O Hf O O O O O Hf O Hf Hf O Hf Hf O Hf O Hf O O O Ti O O Tb O O Ti O O Ti O Ti O Tb Tb O O O O Tb O", "tags": "1001000100101011101011011101100011011110001100100000001011101111101100002221211212211121211222111111121212112122211111221221121112222212212221221111111111111111111111", "positions_angstrom": [[4.142, 2.241, 9.505], [7.977, 2.748, 6.824], [0.426, 9.484, 7.406], [1.186, 1.664, 12.984], [2.584, 2.646, 5.696], [4.185, 0.449, 6.158], [9.515, 9.741, 5.22], [1.562, 5.658, 9.781], [2.039, 4.202, 7.723], [7.746, 1.691, 8.02], [4.431, 0.434, 14.087], [6.371, 1.012, 7.563], [2.784, 1.343, 9.344], [0.568, 9.525, 5.78], [6.914, 3.532, 13.62], [5.35, 5.212, 9.669], [1.569, 5.631, 11.388], [9.56, 9.828, 8.194], [5.954, 10.064, 10.297], [1.297, 8.131, 5.282], [8.598, 6.103, 10.086], [3.324, 10.412, 9.805], [8.597, 4.931, 5.582], [8.762, 8.105, 11.813], [7.439, 1.866, 9.617], [1.922, 2.545, 11.874], [0.085, 3.268, 6.194], [7.735, 5.556, 15.222], [5.597, 6.46, 10.695], [8.351, 9.051, 7.439], [9.152, 0.88, 8.024], [5.559, 10.349, 6.816], [3.549, 2.451, 12.122], [0.168, 6.315, 11.812], [2.138, 6.81, 7.458], [0.182, 9.921, 12.064], [9.661, 9.405, 9.729], [5.905, 1.726, 11.647], [1.52, 4.104, 11.936], [9.245, 4.48, 8.166], [2.243, 1.184, 7.849], [7.773, 6.522, 7.534], [9.059, 6.522, 11.592], [4.314, 7.25, 11.356], [9.147, 3.828, 6.658], [1.614, 5.299, 5.4], [4.706, 2.605, 10.988], [8.038, 7.598, 5.197], [1.598, 0.23, 5.447], [6.657, 4.666, 8.793], [1.607, 3.85, 6.204], [4.051, 5.562, 8.716], [10.165, 6.702, 6.562], [6.602, 9.758, 5.676], [6.905, 0.801, 10.745], [1.216, 6.734, 6.123], [10.077, 0.203, 14.518], [4.664, 8.28, 12.554], [4.624, 9.485, 9.548], [2.69, 1.112, 6.279], [7.172, 5.092, 13.785], [3.005, 6.335, 11.798], [9.321, 9.533, 11.307], [3.94, 8.126, 10.055], [0.732, 0.131, 13.424], [8.066, 5.465, 8.714], [5.097, 4.124, 10.831], [8.166, 0.174, 11.537], [8.619, 6.443, 6.161], [5.19, 9.317, 8.047], [2.451, 5.576, 8.471], [8.099, 9.102, 5.827], [5.74, 3.776, 21.815], [4.271, 7.276, 23.203], [2.975, 2.029, 23.578], [1.866, 5.45, 19.988], [5.417, 9.026, 23.628], [7.096, 5.609, 19.906], [6.856, 3.793, 18.027], [8.27, 3.777, 21.625], [1.412, 2.177, 16.133], [6.857, 5.526, 22.106], [1.606, 2.029, 22.103], [6.612, 1.773, 15.956], [9.606, 5.57, 19.643], [7.351, 7.197, 17.745], [1.608, 9.028, 22.1], [0.68, 5.497, 18.309], [0.168, 2.026, 23.629], [3.433, 0.25, 19.57], [10.039, 7.25, 17.69], [2.976, 9.031, 23.575], [2.974, 5.532, 23.577], [4.27, 0.276, 23.205], [8.423, 3.768, 19.448], [1.85, 2.092, 20.011], [3.264, 3.753, 19.649], [4.603, 0.136, 17.716], [2.048, 3.726, 18.069], [4.416, 2.138, 19.357], [5.888, 9.052, 17.227], [3.021, 7.278, 21.618], [4.395, 9.099, 19.89], [5.415, 5.525, 23.628], [4.05, 2.501, 16.51], [8.225, 5.529, 23.582], [7.103, 1.976, 19.854], [5.914, 1.905, 17.862], [0.49, 3.778, 21.816], [7.226, 8.99, 19.976], [0.492, 7.278, 21.815], [0.169, 9.028, 23.628], [9.521, 7.277, 23.208], [1.912, 9.02, 19.95], [9.611, 1.996, 19.731], [5.956, 5.7, 18.054], [9.948, 3.753, 17.964], [0.762, 9.023, 18.271], [4.269, 3.775, 23.206], [8.271, 0.278, 21.624], [7.452, 9.121, 15.854], [8.227, 2.029, 23.583], [8.272, 7.276, 21.624], [0.58, 2.038, 18.343], [2.003, 7.234, 18.092], [6.858, 2.028, 22.108], [4.872, 7.489, 18.027], [7.156, 0.225, 17.928], [1.518, 9.038, 16.378], [3.02, 0.278, 21.619], [5.742, 0.278, 21.816], [9.523, 0.276, 23.207], [0.492, 0.278, 21.812], [1.606, 5.529, 22.102], [3.447, 7.376, 19.516], [5.417, 2.026, 23.633], [6.858, 9.027, 22.105], [8.437, 0.219, 19.516], [5.744, 7.276, 21.815], [9.52, 3.777, 23.21], [8.226, 9.03, 23.581], [8.479, 7.334, 19.49], [3.018, 3.778, 21.622], [0.168, 5.528, 23.63], [1.677, 1.941, 10.367], [2.502, 3.594, 16.157], [9.69, 9.024, 19.579], [1.943, 0.355, 18.167], [2.894, 0.356, 16.136], [4.404, 5.383, 19.346], [3.056, 7.184, 14.62], [3.934, 9.221, 13.952], [8.182, 5.696, 12.642], [2.111, 9.872, 13.934], [4.224, 5.73, 14.727], [1.543, 5.35, 16.285], [1.567, 7.247, 15.742], [4.87, 5.343, 16.346], [5.218, 2.479, 14.393], [8.705, 7.305, 15.814], [5.654, 5.81, 13.645], [9.866, 0.366, 17.746], [4.591, 8.988, 15.679], [3.401, 4.081, 14.505], [8.464, 0.537, 15.912], [0.138, 7.274, 14.795]]}, "notes_on_the_results": {"known_limit": "Where our DFT code holds a lanthanide's 4f shell in the core, it uses pslibrary's PAW files with an added f projector. That projector was set by agreement with VASP, so a repeat in VASP isn't wholly independent. "}, "run_times": ["melt and quench of 2 cells with the learned potential PET-MAD, 64 runs (166 atoms): 2,041 to 7,983 s each on 4 vCPUs (AMD EPYC, Intel Xeon).", "r²SCAN relaxation in our DFT code, 128 runs (166 atoms): 125 to 1,268 s each on 16 vCPUs (AMD EPYC, Intel Xeon).", "HSE06 single point in our DFT code, 4 runs (166 atoms): 578 to 921 s each on 16 vCPUs (AMD EPYC, Intel Xeon)."]}